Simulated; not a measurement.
{"formula": "YCuGa2", "space_group": "Cmmm", "property": "optical response and colour of a metal", "method": {"name": "r²SCAN", "program": "dft", "known_error": "In our tests on 21 metals, its reflectance near 633 nm missed the measured one by 4 percentage points in the median, but by 19 to 28 in copper, TiN and AuAl₂, and in an earlier test by 38 in VN."}, "notes": ["The spectrum is that of independent particles, without local fields or spin–orbit coupling. The free electrons' damping isn't calculated, but taken as 0.1 eV. The transitions between bands are smeared by 0.1 eV, and their lifetimes, which would smooth peaks and dips, are left out.", "A reflectance is a flat surface's at normal incidence, and the colour is that of its mirror reflection in daylight. They and ε are means over polarisations. The film is free-standing and has that mean ε, and the sunlight is AM1.5G. The sphere is far smaller than the wavelength, and a value for a range is a mean over photon energy. The dip is the lowest clear local minimum from 390 to 750 nm, and its place is only rough.", "r²SCAN puts the filled d bands of Cu too high, so any transitions from them begin too low, in a true metal by some tenths of an eV.", "The lowest plasmon is taken as the first energy at which ε₁ rises through zero with an ε₂ under 2, or under 5 if that zero is sharp. The strongest peak of energy loss can lie far higher. Over 8 eV ε₁ often grazes zero, so the plasmon can be many eV wide, and another zero could have counted. Its energy hasn't been tested against measurement."], "values": {"unscreened_plasma_energy_of_free_electrons_eV": 5.52, "least_unscreened_plasma_energy_over_polarisations_eV": 5.01, "polarisation_of_plasmon_and_onset": "along c", "lowest_plasmon_eV": 14.08, "interband_onset_eV": null, "reflectance_percent": {"450 nm": 42, "550 nm": 43, "633 nm": 50, "650 nm": 52}, "permittivity_at_633_nm": {"ε1": -3.0, "ε2": 12}, "dip_in_reflectance": {"wavelength_nm": 500, "reflectance_percent": 41}, "interband_ε2": {"0.5 eV": 34, "0.75 eV": 28, "1 eV": 21, "1.25 eV": 17, "1.5 eV": 13, "2 eV": 11, "3 eV": 12, "5 eV": 8.8}, "plasmonic_quality_−ε1/ε2_at_633_nm": 0.25, "colour_CIELAB": {"L*": 72, "a*": 5, "b*": 3, "C*": 6}, "sunlight_absorbed_by_an_opaque_piece_percent": 41, "daylight_through_a_10_nm_film_percent": 39, "width_of_hyperbolic_range_eV": 0.0, "absorption_of_a_small_sphere_in_water_um2_per_um3": {"400 to 700 nm": 20, "700 to 1350 nm": 7.4}, "mean_interband_ε2_from_800_to_2500_nm": 22}, "structure": {"cell": {"a": 4.098, "b": 17.627, "c": 4.051}, "sites": [["Y", "4i", 0, 0.3551, 0], ["Cu", "4j", 0, 0.0789, 0.5], ["Ga", "2a", 0, 0, 0], ["Ga", "2c", 0.5, 0, 0.5], ["Ga", "4j", 0, 0.2131, 0.5]], "relaxed_in": "r²SCAN", "starting_structure": "a calculated one from the Open Quantum Materials Database"}, "ground_state": {"method": "r²SCAN", "program": "dft", "energy_above_hull_meV_per_atom": 10, "magnetic_order": "none"}, "notes_on_the_results": {"notes": ["The free electrons' plasma energy is 5.52 eV (5.8 along a, 5.0 along b and 5.8 along c). The plasmon is given for light polarised along c, where the crystal conducts best. That polarisation's ε₁ first rises through zero at 2.27 eV, but with an ε₂ of 9.7 that is too damped to count as a plasmon. The lowest zero that is sharp, or has little loss, is the plasmon at 14.08 eV.", "Up to 8 eV, the mean ε₂ of the transitions between bands has a local peak of 14 at 3.7 eV. For light polarised along c, the ε₂ of the transitions between bands is already over 1 at 0.3 eV, the lowest energy that is looked at, so no onset is given. A clear window, in which it stays under 1 just above the plasmon, is looked for only where the plasmon lies under 5 eV.", "At 633 nm, by axis, ε is −3.5 + 17i along a, −1.2 + 7.9i along b and −4.4 + 11i along c. Depending on the polarisation, it reflects 56% along a, 42% along b and 54% along c, a contrast of 14 points.", "The absorption of a small sphere of it in water has no strong, clear peak between 0.5 and 5 eV, but rises to 59 μm² per μm³ by 5 eV. The sphere's plasmon needs ε₁ near −3.5 and a small ε₂.", "From 2.04 eV to 2.55 eV, ε₁ is negative for one polarisation and positive for another, and that is the widest of several such stretches. But to count as hyperbolic it has to be larger in size than ε₂ in both, and no such range is 0.05 eV wide. Within that stretch it comes nearest at 2.20 eV, where ε is −4.9 + 13i along a, 2.8 + 7.6i along b and −0.98 + 9.8i along c.", "The remaining notes are on the crystal's structure and ground state.", "The crystal lies 10 meV per atom above another structure of this formula, one built by analogy with a form of CeCuGa₂, in space group Cmcm."]}, "run_times": {"this_property": ["r²SCAN single point with independent-particle optics (8 atoms, 432 k-points, 216-point k-mesh for the optics, 112 bands, k·p interpolation between the k-points): 99 s on 4 vCPUs (AMD EPYC)."]}}